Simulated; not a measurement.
{"formula": "BaTaSbO6", "space_group": "P-31c", "property": "infrared spectrum", "method": {"name": "r²SCAN, from the harmonic vibrations at Γ and the Born charges", "program": "dft", "known_error": "In our tests of r²SCAN on 200 measured infrared and Raman lines of 41 crystals, half of the frequencies were within 1.6% and nine in ten within 7%, soft ones worst, but no intensity was compared with a measurement."}, "notes": ["By symmetry, the optical modes are 3A1g + 8Eg, seen in Raman spectra alone; 5A2u + 9Eu, seen in infrared spectra alone; and 4A1u + 5A2g, seen in neither.", "Only a few kinds of bond are examined in naming a mode's motion, so it may also stretch others.", "The lines are at their harmonic, transverse frequencies. Stability away from Γ wasn't calculated. Intensities are areas, averaged over directions and for a mole of the formula as it's written. A relative one has the largest as 100, and is null where symmetry forbids the line. Brackets give the direction of the field that is absorbed. Only the main shares of the kinetic energy are given.", "The values leave out spin–orbit coupling.", "The remaining notes are on the crystal's structure and ground state.", "In a wide-gap oxide of Ti, V, Nb, Ta, Mo or W, the gap in r²SCAN is typically 0 to 15% below the measured edge of absorption, by our tests."], "structure": {"cell": {"a": 5.363, "c": 11.422}, "sites": [["Ba", "2b", 0, 0, 0], ["Ta", "2c", "1/3", "2/3", 0.25], ["Sb", "2d", "2/3", "1/3", 0.25], ["O", "12i", -0.0006, 0.3917, 0.1524]], "relaxed_in": "r²SCAN", "starting_structure": "a calculated one from the Alexandria database"}, "values": {"infrared_active_lines": 14, "strongest_line_cm-1": 458, "its_intensity_km_per_mol": 3161, "total_intensity_km_per_mol": 7234, "highest_polar_longitudinal_frequency_cm-1": 690, "lines": [{"frequency_cm-1": 51, "symmetry": "Eg", "relative_intensity": null, "raman_active": true, "kinetic_energy": "Ta 46%, Sb 30%, O 23%"}, {"frequency_cm-1": 73, "symmetry": "Eu (⊥ c)", "relative_intensity": 0, "raman_active": false, "kinetic_energy": "Ba 99%"}, {"frequency_cm-1": 75, "symmetry": "A2g", "relative_intensity": null, "raman_active": false, "kinetic_energy": "Ta 71%, O 20%"}, {"frequency_cm-1": 88, "symmetry": "Eu (⊥ c)", "relative_intensity": 4, "raman_active": false, "kinetic_energy": "Ba 74%"}, {"frequency_cm-1": 94, "symmetry": "A2u (∥ c)", "relative_intensity": 3, "raman_active": false, "kinetic_energy": "Sb 46%, Ba 21%, O 17%"}, {"frequency_cm-1": 107, "symmetry": "A2g", "relative_intensity": null, "raman_active": false, "kinetic_energy": "Sb 70%, Ta 19%"}, {"frequency_cm-1": 109, "symmetry": "A2u (∥ c)", "relative_intensity": 1, "raman_active": false, "kinetic_energy": "Ba 45%, Ta 40%"}, {"frequency_cm-1": 140, "symmetry": "A1u", "relative_intensity": null, "raman_active": false, "kinetic_energy": "Ba 98%"}, {"frequency_cm-1": 173, "symmetry": "Eu (⊥ c)", "relative_intensity": 0, "raman_active": false, "kinetic_energy": "O 97%"}, {"frequency_cm-1": 186, "symmetry": "Eg", "relative_intensity": null, "raman_active": true, "kinetic_energy": "O 95%"}, {"frequency_cm-1": 229, "symmetry": "A2u (∥ c)", "relative_intensity": 0, "raman_active": false, "kinetic_energy": "O 83%"}, {"frequency_cm-1": 241, "symmetry": "A2g", "relative_intensity": null, "raman_active": false, "kinetic_energy": "O 91%"}, {"frequency_cm-1": 246, "symmetry": "A1u", "relative_intensity": null, "raman_active": false, "kinetic_energy": "O 99%"}, {"frequency_cm-1": 257, "symmetry": "Eu (⊥ c)", "relative_intensity": 21, "raman_active": false, "kinetic_energy": "Ta 47%, O 32%, Sb 21%"}, {"frequency_cm-1": 259, "symmetry": "Eg", "relative_intensity": null, "raman_active": true, "kinetic_energy": "Ta 46%, O 32%, Sb 22%"}, {"frequency_cm-1": 263, "symmetry": "A1g", "relative_intensity": null, "raman_active": true, "kinetic_energy": "O 100%"}, {"frequency_cm-1": 308, "symmetry": "Eu (⊥ c)", "relative_intensity": 34, "raman_active": false, "kinetic_energy": "O 63%, Sb 36%"}, {"frequency_cm-1": 313, "symmetry": "Eg", "relative_intensity": null, "raman_active": true, "kinetic_energy": "O 65%, Sb 34%"}, {"frequency_cm-1": 458, "symmetry": "Eu (⊥ c)", "relative_intensity": 100, "raman_active": false, "kinetic_energy": "O 93%", "motion": "stretches Ta–O"}, {"frequency_cm-1": 466, "symmetry": "Eg", "relative_intensity": null, "raman_active": true, "kinetic_energy": "O 95%", "motion": "stretches Ta–O"}, {"frequency_cm-1": 492, "symmetry": "Eu (⊥ c)", "relative_intensity": 0, "raman_active": false, "kinetic_energy": "O 99%", "motion": "stretches Sb–O"}, {"frequency_cm-1": 503, "symmetry": "Eg", "relative_intensity": null, "raman_active": true, "kinetic_energy": "O 97%", "motion": "stretches Sb–O"}, {"frequency_cm-1": 536, "symmetry": "Eu (⊥ c)", "relative_intensity": 26, "raman_active": false, "kinetic_energy": "O 98%", "motion": "stretches Ta–O"}, {"frequency_cm-1": 539, "symmetry": "Eg", "relative_intensity": null, "raman_active": true, "kinetic_energy": "O 98%", "motion": "stretches Ta–O"}, {"frequency_cm-1": 544, "symmetry": "A2u (∥ c)", "relative_intensity": 37, "raman_active": false, "kinetic_energy": "O 76%, Sb 16%", "motion": "stretches Ta–O and Sb–O"}, {"frequency_cm-1": 570, "symmetry": "A2g", "relative_intensity": null, "raman_active": false, "kinetic_energy": "O 97%", "motion": "stretches Sb–O"}, {"frequency_cm-1": 573, "symmetry": "A2u (∥ c)", "relative_intensity": 0, "raman_active": false, "kinetic_energy": "O 97%", "motion": "stretches Sb–O and Ta–O"}, {"frequency_cm-1": 631, "symmetry": "Eu (⊥ c)", "relative_intensity": 1, "raman_active": false, "kinetic_energy": "O 95%", "motion": "stretches Sb–O"}, {"frequency_cm-1": 638, "symmetry": "Eg", "relative_intensity": null, "raman_active": true, "kinetic_energy": "O 95%", "motion": "stretches Sb–O"}, {"frequency_cm-1": 655, "symmetry": "A1g", "relative_intensity": null, "raman_active": true, "kinetic_energy": "O 100%", "motion": "stretches Sb–O"}, {"frequency_cm-1": 655, "symmetry": "A1u", "relative_intensity": null, "raman_active": false, "kinetic_energy": "O 100%", "motion": "stretches Sb–O"}, {"frequency_cm-1": 664, "symmetry": "A2g", "relative_intensity": null, "raman_active": false, "kinetic_energy": "O 81%", "motion": "stretches Ta–O"}, {"frequency_cm-1": 734, "symmetry": "A1g", "relative_intensity": null, "raman_active": true, "kinetic_energy": "O 100%", "motion": "stretches Ta–O"}, {"frequency_cm-1": 735, "symmetry": "A1u", "relative_intensity": null, "raman_active": false, "kinetic_energy": "O 100%", "motion": "stretches Ta–O"}]}, "ground_state": {"method": "r²SCAN", "program": "dft", "energy_above_hull_meV_per_atom": 42, "magnetic_order": "none"}, "notes_on_the_results": {"notes": ["The Born charges, as means over directions and each element's atoms, are 2.86 for Ba, 5.59 for Ta, 4.43 for Sb and −2.15 for O. A line's dipole needn't follow from the mean Born charges, since their principal values run from 3.81 to 6.48 for Ta, from 2.59 to 5.35 for Sb and from −3.37 to −1.09 for O."]}, "run_times": {"this_property": ["r²SCAN DFPT Γ-point phonons, permittivity and Born charges with their ground state (18 atoms, 48 k-points, further k-points of its own for the field's response): 29 s on 16 vCPUs (AMD EPYC)."]}}